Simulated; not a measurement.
{"step": "AlF2* → AlF* + F*", "face": "IrAl(110)", "about": "Part of a network of reactions for the thermal atomic layer deposition of IrAl on itself. The slab was cut from the crystal at rev-vdW-DF2's lattice (a = 3.006 Å), and is 6.5 Å thick, with its lowest 50% of atoms held and Al and Ir outermost. In rev-vdW-DF2 it had the lowest surface energy, by only 1 to 3%, of 8 endings of 5 low-index faces that aren't polar, each in its smallest cell, at chemical potentials midway between those of the film's equilibria with its two neighbouring solids. In rev-vdW-DF2's tests of this slab with Cl, CO and an adatom, a finer k-mesh than the energies' moved an energy of adsorption by up to 0.04 eV (2.2%), a wider cell (where the site was the same) by 0.02 eV (1.0%), and more held layers by 0.08 eV (4.1%), where the percentages are of those energies' mean size.", "method": "Plane-wave PAW DFT in our DFT code. rev-vdW-DF2 made the structures and vibrations, from starts that learned potentials proposed, and r²SCAN+rVV10, optB88-vdW and RPBE are single points on those structures. optB88-vdW is close kin to rev-vdW-DF2, so their agreement shows little, and RPBE has no dispersion, so it binds large fragments too weakly. A star marks what is adsorbed. Each fragment is alone in its cell on a clean face, where a film that grows is crowded and rough. Energies are electronic, with no zero-point energy unless they say so. The slab is Al32Ir32, with its lowest 32 atoms held, in a cell of 1.02 nm² by 22.5 Å, with a dipole correction. Its k-mesh is 2×2 shifted for structures and 3×3 for energies, which are extrapolated from a Gaussian smearing of 0.2 eV. Each energy had a search for lower electronic states. rev-vdW-DF2's also tested for a magnet, and the other methods have spin only where it found one. Wavenumbers are with the slab held still, so by the reduced mass the stretch of a bond to one of its atoms is too low, by up to about half where that atom is much the lighter. Reactants and products are each at their lowest found, and apart, from runs that aren't among those timed here. Atoms count as bonded within 1.22 times the sum of their covalent radii plus 0.1 Å, and hollows of different stacking aren't told apart.", "search": "The learned potential PET-MAD began 18 scans and 40 guesses with the bonds half made, and refined the lowest, which it also tried at 24 other places. Another learned potential climbed from 32 copies of the lowest tops. DFT tried 3 of the lowest paths, and a lower one may exist. Moves between sites and conformers are taken to be faster than the step. One calculator jumped between all these structures, which is the likely cause of any warning on its trajectory's energy.", "known_errors": ["Against 15 barriers of small molecules on Ru, Rh, Ir and NiAl, derived from measurements (three are those of functionals that match molecular beams, one of them RPBE), the mean absolute error was 0.41 eV (46% of the mean size) in rev-vdW-DF2, 0.50 (55%) in r²SCAN+rVV10, 0.35 (39%) in optB88-vdW and 0.16 (18%) in RPBE. On average rev-vdW-DF2 put the 7 from the gas 0.56 eV (77%) too low, the 5 splittings on the surface 0.29 eV (31%) too low and the 3 recombinations 0.28 eV (22%) too high. In rev-vdW-DF2, 29 differences between them of over 0.2 eV (0.87 on average) were 58% off, and 86% had the right sign. So rev-vdW-DF2 missed our pass mark (0.2 eV and 25%, with differences under 50% off and 85% right in sign). RPBE met it. Trends between faces are barely tested. No measured case had a halogen, a precursor or a large ligand, or was on Mo or a silicide.", "In all 26 whole reactions that were checked against tabulated enthalpies (of metal halides, carbonyls and RuO₄), all four methods put the way from the gaseous precursor to the film too far uphill, by a mean 1.6 to 1.9 eV a molecule (47% to 57% of the mean size). Their spread doesn't show this error, and how it's shared among the steps is unknown.", "A random 162 steps were searched again on PET-MAD alone, about three times as hard and from another seed. In rev-vdW-DF2 its top was over 0.1 eV lower (about 14% of a typical barrier) in 24, and that much higher in 11. Only 10 of the lower ones were converged saddles that lead to the products, and those were at most 0.5 eV lower.", "As a test of the program alone, VASP made r²SCAN+rVV10 single points on the same structures for 1099 steps of smaller fragments without spin. Its barriers differed from our DFT code's by a mean 0.004 eV (0.6% of their mean size), and by at most 0.03."], "outcome": "The top is a saddle that was converged on DFT's forces, with a negative curvature along its mode. DFT relaxations from its two sides gave the structures before and after it. Those could stop at 0.05 eV/Å, so either may be a shelf and no true minimum.", "top_above_the_reactants_eV": {"rev-vdW-DF2": 0.99, "r²SCAN+rVV10": 1.14, "optB88-vdW": 0.97, "RPBE": 0.93, "range": "0.21 eV, 21% of their mean size (0.17 eV without RPBE)"}, "reaction_energy_eV": {"rev-vdW-DF2": 0.85, "r²SCAN+rVV10": 0.94, "optB88-vdW": 0.83, "RPBE": 0.74, "range": "0.20 eV, 24% of their mean size (0.11 eV without RPBE)", "signs": "agree"}, "rates": {"about": "By transition-state theory, at kT/h over the highest in free energy of the top and the two sides, with no tunnelling, diffusion or count of equivalent paths. Where two fragments meet, a constant is per site, and is to be multiplied by both coverages. The adsorbate's atoms vibrate harmonically on a rigid slab, with imaginary modes and those under 50 cm⁻¹ raised to that, which understates the entropy of what is loosely bound.", "°C": [200, 300, 400], "forward": {"rev-vdW-DF2_zero_point_change_to_the_top_eV": -0.03, "rev-vdW-DF2_prefactor_over_the_top_at_300_°C_per_s": "1.2e+13", "log10_rate_constant_per_s": {"rev-vdW-DF2": [2.7, 4.6, 5.9], "r²SCAN+rVV10": [1.1, 3.2, 4.7], "optB88-vdW": [3.0, 4.8, 6.1], "RPBE": [3.4, 5.1, 6.3], "range": [2.3, 1.9, 1.6], "range_without_RPBE": [1.9, 1.6, 1.4]}}, "backward": {"rev-vdW-DF2_zero_point_change_to_the_top_eV": -0.01, "rev-vdW-DF2_prefactor_over_the_top_at_300_°C_per_s": "2.4e+12", "log10_rate_constant_per_s": {"rev-vdW-DF2": [10.9, 11.2, 11.4], "r²SCAN+rVV10": [10.4, 10.7, 11.0], "optB88-vdW": [11.0, 11.3, 11.5], "RPBE": [10.5, 10.8, 11.1], "range": [0.6, 0.6, 0.5], "range_without_RPBE": [0.6, 0.6, 0.5]}}}, "in_rev-vdW-DF2": {"apart": {"AlF2*": "Al to 2 Al and 2 Ir; F to 1 Al", "AlF*": "Al to 2 Al and 2 Ir", "F*": "F to 1 Al"}, "along_the_path": {"before": {"eV_against_the_top_on_the_structures_mesh": -0.99, "parting_Al1–F2_Å": 1.8, "bonded": "Al to 2 Al and 2 Ir; F to 1 Al"}, "top": {"eV_against_the_top_on_the_structures_mesh": 0.0, "parting_Al1–F2_Å": 2.46, "bonded": "Al to 2 Al and 2 Ir; F to 1 Al"}, "after": {"eV_against_the_top_on_the_structures_mesh": -0.17, "parting_Al1–F2_Å": 3.79, "bonded": "Al to 2 Al and 2 Ir; F to 1 Al"}}, "at_the_top": {"bonds_to_the_slab_Å": {"Al1–Ir(s)": [2.39, 2.67], "Al1–Al(s)": [2.82, 3.13], "F2–Al(s)": [1.76]}, "own_bonds_Å": {"Al1–F3": 1.65}, "bader_charge_e": 0.25, "bader_charges_e": {"Al1": 2.02, "F2": -0.91, "F3": -0.86}, "work_function_eV": {"clean": 5.22, "with_it": 5.87}, "d_band_centre_of_the_bonded_atoms_when_clean_eV": -1.69, "largest_move_of_a_slab_atom_Å": 0.58, "wavenumbers_cm-1": "144i 66 89 112 150 182 259 465 848", "structure_Å": "Al1 0.00 0.00 1.82; F2 2.37 0.57 2.18; F3 -0.33 -0.03 3.44; Al(s) -2.25 1.10 -0.06; Al(s) 1.37 -1.45 -0.17; Ir(s) 0.41 1.10 -0.26; Ir(s) -1.25 -1.33 -0.13; Al(s) 2.94 1.01 0.57"}}, "run_times": ["a search for a fragment's poses with the learned potential PET-MAD (67 atoms): 228 s on 16 vCPUs (AMD EPYC).", "a search for a step's saddles with the learned potential PET-MAD (67 atoms): 352 s on 16 vCPUs (Intel Xeon).", "rev-vdW-DF2 search for a saddle and its ends in our DFT code, with the learned potential PET-MAD choosing the steps, 2 runs (67 atoms): 597 to 2,048 s each on 16 vCPUs (Intel Xeon).", "rev-vdW-DF2 relaxation of a slab in our DFT code (64 atoms): 18 s on 16 vCPUs (AMD EPYC).", "rev-vdW-DF2 single point on a slab in our DFT code, with a search for lower electronic states, 3 runs (64 to 67 atoms): 18 to 173 s each on 16 vCPUs (AMD EPYC).", "r²SCAN+rVV10 single point on a slab in our DFT code, with a search for lower electronic states, 2 runs (64 to 67 atoms): 67 to 97 s each on 16 vCPUs (AMD EPYC).", "optB88-vdW single point on a slab in our DFT code, with a search for lower electronic states, 2 runs (64 to 67 atoms): 24 to 50 s each on 16 vCPUs (AMD EPYC).", "RPBE single point on a slab in our DFT code, with a search for lower electronic states, 2 runs (64 to 67 atoms): 18 to 36 s each on 16 vCPUs (AMD EPYC, Intel Xeon).", "searches for saddles and their ends with a learned potential, and not DFT (67 atoms): 6 s on one shared H100.", "rev-vdW-DF2 force constants of an adsorbate by finite differences in our DFT code (67 atoms): 200 s on 16 vCPUs (AMD EPYC)."]}